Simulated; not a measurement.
{"material": "amorphous As₂₈Ge₁₇Se₅₅", "family": "selector and phase-change alloys", "design": {"base": "Se", "second": "As", "second_percent": 28, "third": "Ge", "third_percent": 17, "fourth": null, "fourth_percent": 0}, "nominal_atomic_percent": {"As": 28.0, "Ge": 17.0, "Se": 55.0}, "method": "One cell of this glass, which learned potentials quenched from the melt and DFT then relaxed. One cell's values scatter about the glass's. The melts were cooled under a load, which was chosen to bring six trial glasses near their measured densities. So fast a quench leaves more disorder than a real glass has, and the composition may really crystallise or unmix. VASP then calculated the cells in r²SCAN+rVV10 at one k-point, without spin. A cell counts as relaxed if no force is over 0.15 eV/Å. A learned potential proposes how the ions follow a strain or a field, and directions in which it slides are pinned. That can leave one cell's modulus a fifth too high. The moduli are Voigt's averages, an upper bound. Neighbours are counted within 0.4 Å of the sum of their covalent radii but not across four-membered rings, and their means are over the atoms. The mean bond length averages each kind of bond's median. The formation energy is from the elements' crystals and molecules, whose runs had their own cutoff and k-meshes, with no correction. The electrons' responses are plain r²SCAN's. The spectrum is of independent electrons on a finer mesh, with the empty bands raised by HSE06's shift. Tauc's line is fitted where α is 100,000 to 400,000 per cm. The index is at 1550 nm, from that spectrum alone. The index leaves out the defects' absorption, below the Tauc gap or under 0.25 eV in r²SCAN. A nearly gapless cell's index can be a fifth from the others'.", "check_against_measurements": {"summary": "Against measurements on chalcogenide films and glasses, this method's mean error, and its root-mean-square error in a change, were: density 3% low and 4% (32 cases, and 1 with no value); Young's modulus 14% low and 20% (32 cases); index 7% high and 11% (18 cases); dielectric constant κ 4% high and 24% (8 cases, and 2 with no value); Tauc gap 22% low and 29% (27 cases). Over amorphous materials of all sorts, they were 1% high and 2% for 50 bond lengths, and 1% high and 13% for 53 coordination numbers. Between like materials the Tauc gap did no better than predicting no change. There were too few cases to judge dielectric constant κ. No formation energy or thermal conductivity was compared.", "properties": {"density": {"bar": "met", "least_change_taken_as_resolved": "10%"}, "Young's modulus": {"bar": "missed, with an error in a change of 20%, against a bar of 13% and 44% for predicting no change", "least_change_taken_as_resolved": "22%"}, "refractive index": {"bar": "missed, with an error in a change of 11%, against a bar of 3.5% and 22% for predicting no change", "least_change_taken_as_resolved": "13%"}, "mean bond length": {"bar": "missed, with an error in a change of 2.7% among films, against a bar of 2% and 22% for predicting no change", "least_change_taken_as_resolved": "4%"}, "mean coordination number": {"bar": "missed, with an error in a change of 13% (15% among films), against a bar of 10% and 69% for predicting no change", "least_change_taken_as_resolved": "17%"}}, "failed": {"Tauc gap, between like materials": "an error in a change of 29%, against a bar of 9% and 24% for predicting no change"}}, "atoms_in_the_cell": {"As": 28, "Ge": 17, "Se": 55}, "density_g_per_cm3": 4.421, "youngs_modulus_gpa": 18.757, "mean_coordination": 2.64, "mean_bond_length_angstrom": 2.422, "formation_energy_ev_per_atom": -0.094, "static_dielectric_constant": 10.475, "refractive_index": 2.867, "tauc_gap_ev": 1.341, "bulk_modulus_gpa": 14.788, "shear_modulus_gpa": 7.278, "electronic_dielectric_constant": 7.763, "hse06_gap_between_levels_at_gamma_ev": 1.386, "failures": [], "structure_from_the_learned_potential": {"cubic_cell_side_angstrom": 14.129, "positions_angstrom": {"As": [[8.881, 12.793, 7.876], [10.436, 5.051, 3.888], [11.486, 9.197, 5.95], [2.402, 14.045, 7.116], [11.43, 2.475, 11.201], [4.435, 2.037, 12.02], [0.797, 8.808, 0.332], [3.494, 13.119, 13.255], [1.283, 8.071, 8.571], [12.999, 11.127, 13.194], [8.413, 1.941, 3.821], [6.551, 13.175, 4.615], [10.946, 3.696, 1.838], [5.131, 1.512, 0.197], [13.354, 3.376, 2.5], [9.646, 10.518, 11.757], [4.734, 1.994, 6.497], [6.295, 3.826, 5.959], [1.97, 1.365, 9.05], [10.98, 13.777, 4.803], [5.455, 12.967, 11.621], [1.03, 9.885, 2.612], [9.036, 5.596, 9.476], [6.8, 0.13, 6.871], [6.61, 9.574, 2.053], [8.579, 9.306, 9.838], [4.465, 8.255, 14.125], [9.484, 2.212, 9.666]], "Ge": [[2.98, 10.982, 10.211], [6.745, 8.439, 13.065], [7.982, 7.581, 4.435], [0.006, 2.374, 6.061], [0.738, 12.388, 7.745], [3.841, 11.444, 2.913], [6.983, 7.602, 7.588], [13.64, 4.82, 0.514], [12.955, 11.169, 5.658], [6.2, 5.016, 13.669], [12.34, 7.295, 9.206], [4.71, 5.671, 5.889], [2.804, 5.308, 13.794], [13.035, 7.293, 5.627], [10.708, 13.758, 12.422], [2.231, 5.636, 6.248], [1.252, 1.831, 14.003]], "Se": [[14.114, 2.525, 8.426], [8.799, 12.738, 11.424], [3.27, 7.324, 12.304], [10.11, 1.795, 13.11], [10.902, 6.373, 10.838], [3.879, 2.799, 8.59], [0.098, 7.658, 10.64], [5.021, 6.234, 1.235], [1.861, 3.622, 5.134], [6.905, 3.076, 0.651], [1.276, 7.524, 5.207], [0.59, 3.789, 12.696], [3.472, 8.934, 9.128], [4.713, 4.4, 11.879], [0.716, 11.534, 9.954], [11.343, 12.454, 0.178], [5.943, 5.254, 7.978], [13.592, 1.283, 1.303], [6.429, 1.008, 11.205], [1.758, 12.116, 1.981], [9.593, 0.082, 2.845], [8.22, 3.843, 10.909], [8.671, 1.465, 6.22], [1.005, 0.378, 5.229], [12.017, 2.759, 5.292], [8.546, 6.13, 2.684], [6.442, 9.495, 10.982], [12.554, 12.793, 7.406], [12.326, 6.487, 3.495], [2.086, 5.799, 8.594], [12.528, 9.157, 0.363], [9.058, 6.988, 6.422], [3.122, 2.325, 1.31], [6.12, 1.222, 3.601], [1.145, 10.774, 6.046], [7.639, 10.754, 8.143], [12.632, 5.762, 7.389], [12.386, 12.205, 3.584], [9.619, 11.972, 5.794], [4.32, 12.406, 5.042], [7.925, 6.362, 12.833], [8.24, 9.672, 0.334], [12.34, 0.249, 10.821], [3.124, 10.831, 12.608], [10.06, 3.941, 8.078], [1.43, 0.006, 12.477], [11.91, 10.757, 11.055], [8.126, 9.903, 3.895], [5.656, 7.774, 5.219], [11.628, 9.417, 8.325], [4.386, 12.742, 9.469], [0.986, 6.613, 1.324], [3.271, 9.154, 3.174], [5.761, 11.792, 1.561], [11.387, 5.429, 0.167]]}}, "structure_relaxed_by_dft": {"cubic_cell_side_angstrom": 14.233, "positions_angstrom": {"As": [[9.083, 12.709, 7.897], [10.383, 5.058, 3.99], [11.63, 9.243, 5.907], [2.438, 14.147, 7.287], [11.529, 2.473, 11.125], [4.363, 2.204, 11.999], [0.804, 8.94, 0.413], [3.656, 13.143, 13.596], [1.228, 8.239, 8.524], [13.009, 11.13, 13.214], [8.55, 1.763, 3.852], [6.818, 13.038, 4.773], [10.979, 3.653, 1.986], [4.892, 1.721, 0.152], [13.393, 3.538, 2.782], [9.568, 10.606, 11.73], [4.768, 2.14, 6.678], [6.425, 3.702, 6.193], [1.928, 1.48, 9.127], [11.132, 13.717, 4.789], [5.485, 13.063, 11.823], [1.121, 9.91, 2.757], [8.934, 5.636, 9.656], [7.191, 14.157, 7.024], [6.914, 9.51, 2.027], [8.561, 9.326, 9.784], [4.438, 8.427, 14.145], [9.424, 2.224, 9.792]], "Ge": [[2.893, 11.184, 10.367], [6.743, 8.493, 13.089], [8.111, 7.706, 4.488], [0.17, 2.488, 6.033], [0.718, 12.523, 7.885], [4.031, 11.37, 3.163], [6.975, 7.762, 7.563], [13.649, 4.748, 0.519], [13.168, 11.183, 5.675], [6.118, 5.061, 13.729], [12.356, 7.331, 9.179], [4.928, 5.847, 5.24], [2.694, 5.521, 13.748], [13.04, 7.254, 5.643], [10.82, 13.835, 12.406], [2.469, 5.92, 6.082], [1.234, 1.909, 0.156]], "Se": [[14.209, 2.621, 8.392], [8.883, 12.881, 11.366], [3.2, 7.577, 12.309], [10.26, 1.79, 13.091], [10.953, 6.415, 10.839], [3.787, 2.989, 8.677], [0.04, 7.703, 10.585], [4.778, 6.285, 1.096], [1.987, 3.774, 5.129], [6.759, 3.101, 0.653], [1.087, 7.637, 5.099], [0.397, 3.568, 12.839], [3.385, 9.191, 9.171], [4.842, 4.522, 11.778], [0.623, 11.732, 10.132], [11.376, 12.505, 0.065], [5.686, 5.496, 7.665], [13.837, 1.33, 1.775], [6.421, 1.034, 11.554], [1.979, 12.148, 2.242], [9.72, 14.155, 2.822], [8.507, 3.902, 11.274], [9.017, 1.283, 6.222], [1.148, 0.424, 5.341], [12.241, 2.719, 5.155], [8.393, 5.994, 2.874], [6.381, 9.287, 10.904], [12.639, 12.794, 7.395], [12.231, 6.538, 3.5], [2.078, 5.996, 8.444], [12.648, 9.261, 0.465], [9.13, 7.125, 6.52], [3.109, 2.815, 1.379], [6.286, 0.988, 3.806], [1.233, 10.866, 6.248], [7.551, 10.874, 8.214], [12.595, 5.746, 7.407], [12.623, 12.195, 3.568], [9.822, 11.888, 5.762], [4.557, 12.352, 5.286], [7.962, 6.419, 13.172], [8.252, 9.906, 0.054], [12.499, 0.236, 10.855], [3.1, 10.942, 12.769], [9.667, 3.955, 8.111], [1.607, 0.052, 12.91], [11.878, 10.64, 11.114], [8.763, 9.789, 3.526], [5.897, 8.298, 5.242], [11.692, 9.462, 8.291], [4.318, 12.972, 9.71], [0.945, 6.639, 1.227], [3.349, 9.09, 3.288], [5.938, 11.712, 1.779], [11.368, 5.287, 0.198]]}}, "run_times": ["melt and quench on a learned NEP in LAMMPS, and an anneal on PET-MAD-S 1.6, 6 runs (100 atoms): 1,103 to 1,151 s each on 4 vCPUs (AMD EPYC).", "r²SCAN+rVV10 relaxation in VASP, 6 runs (100 atoms): 628 to 1,268 s each on 16 vCPUs (AMD EPYC, Intel Xeon).", "r²SCAN response to a field in VASP, 4 runs (100 atoms): 1,209 to 2,329 s each on 16 vCPUs (AMD EPYC, Intel Xeon).", "r²SCAN+rVV10 force constants in VASP, 4 runs (100 atoms): 415 to 793 s each on 16 vCPUs (AMD EPYC, Intel Xeon).", "r²SCAN+rVV10 elastic constants in VASP, 6 runs (100 atoms): 778 to 972 s each on 16 vCPUs (AMD EPYC, Intel Xeon).", "HSE06 levels in VASP, 4 runs (100 atoms): 146 to 194 s each on 16 vCPUs (AMD EPYC, Intel Xeon).", "r²SCAN optical spectrum in VASP, 4 runs (100 atoms): 339 to 543 s each on 16 vCPUs (AMD EPYC, Intel Xeon)."]}